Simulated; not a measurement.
{"formula": "LiGe", "space_group": "I4_1/amd", "property": "optical response and colour of a metal", "method": {"name": "r²SCAN", "program": "dft", "known_error": "In our tests on 21 metals, its reflectance near 633 nm missed the measured one by 4 percentage points in the median, but by 19 to 28 in copper, TiN and AuAl₂, and in an earlier test by 38 in VN."}, "notes": ["The spectrum is that of independent particles, without local fields or spin–orbit coupling. The free electrons' damping isn't calculated, but taken as 0.1 eV. The transitions between bands are smeared by 0.1 eV, and their lifetimes, which would smooth peaks and dips, are left out.", "A reflectance is a flat surface's at normal incidence, and the colour is that of its mirror reflection in daylight. They and ε are means over polarisations. The film is free-standing and has that mean ε, and the sunlight is AM1.5G. The sphere is far smaller than the wavelength, and a value for a range is a mean over photon energy. The dip is the lowest clear local minimum from 390 to 750 nm, and its place is only rough.", "The lowest plasmon is taken as the first energy at which ε₁ rises through zero with an ε₂ under 2, or under 5 if that zero is sharp. The strongest peak of energy loss can lie far higher. Over 8 eV ε₁ often grazes zero, so the plasmon can be many eV wide, and another zero could have counted. Its energy hasn't been tested against measurement.", "The remaining notes are on the crystal's structure and ground state.", "A real form can lie above another if it is made at high pressure or temperature. DFT can also misrank two forms, as r²SCAN puts rutile above anatase, and hcp Co above bcc."], "caution": "The crystal's structure or ground state is in some doubt; see the notes after the results.", "structure": {"origin_choice": 2, "cell": {"a": 4.029, "c": 23.198}, "sites": [["Li", "4a", 0, 0.75, 0.125], ["Li", "8e", 0, 0.25, 0.0373], ["Ge", "4b", 0, 0.25, 0.375], ["Ge", "8e", 0, 0.25, 0.2009]], "relaxed_in": "r²SCAN", "starting_structure": "a calculated one from the Materials Project"}, "values": {"unscreened_plasma_energy_of_free_electrons_eV": 4.87, "least_unscreened_plasma_energy_over_polarisations_eV": 4.58, "polarisation_of_plasmon_and_onset": "none, as they are those of the mean ε", "lowest_plasmon_eV": 15.48, "interband_onset_eV": null, "reflectance_percent": {"450 nm": 58, "550 nm": 55, "633 nm": 56, "650 nm": 56}, "permittivity_at_633_nm": {"ε1": 2.2, "ε2": 26}, "dip_in_reflectance": {"wavelength_nm": 520, "reflectance_percent": 54}, "interband_ε2": {"0.5 eV": 65, "0.75 eV": 43, "1 eV": 32, "1.25 eV": 22, "1.5 eV": 21, "2 eV": 26, "3 eV": 21, "5 eV": 6.1}, "colour_CIELAB": {"L*": 79, "a*": 2, "b*": -3, "C*": 3}, "sunlight_absorbed_by_an_opaque_piece_percent": 38, "daylight_through_a_10_nm_film_percent": 17, "width_of_hyperbolic_range_eV": 0.0, "absorption_of_a_small_sphere_in_water_um2_per_um3": {"400 to 700 nm": 12, "700 to 1350 nm": 5.6}, "mean_interband_ε2_from_800_to_2500_nm": 34}, "ground_state": {"method": "r²SCAN", "program": "dft", "energy_above_hull_meV_per_atom": 34, "magnetic_order": "none"}, "notes_on_the_results": {"notes": ["The free electrons' plasma energy is 4.87 eV (5.0 across c and 4.6 along c). The mean ε₁ first rises through zero at 1.54 eV, but with an ε₂ of 21 that is too damped to count as a plasmon. The lowest zero that is sharp, or has little loss, is the plasmon at 15.48 eV.", "Up to 8 eV, the mean ε₂ of the transitions between bands has a local peak of 26 at 2.0 eV. It is already over 1 at 0.3 eV, the lowest energy that is looked at, so no onset is given. A clear window, in which it stays under 1 just above the plasmon, is looked for only where the plasmon lies under 5 eV.", "At 633 nm, by axis, ε is −1.0 + 17i across c and 8.8 + 44i along c. Depending on the polarisation, it reflects 52% across c and 63% along c, a contrast of 11 points.", "The absorption of a small sphere of it in water has no strong, clear peak between 0.5 and 5 eV, but rises to 73 μm² per μm³ by 5 eV. The sphere's plasmon needs ε₁ near −3.5 and a small ε₂.", "From 1.19 eV to 2.21 eV, ε₁ is negative for one polarisation and positive for another, and that is the widest of several such stretches. But to count as hyperbolic it has to be larger in size than ε₂ in both, and no such range is 0.05 eV wide. Within that stretch it comes nearest at 1.52 eV, where ε is −9.0 + 19i across c and 16 + 25i along c.", "The remaining notes are on the crystal's structure and ground state.", "The crystal lies 34 meV per atom above another structure of this formula, a measured one (COD 4030886) in space group I4_1/a."]}, "run_times": {"this_property": ["r²SCAN single point with independent-particle optics (12 atoms, 324 k-points, 57 empty bands, k·p interpolation between the k-points): 8.2 min on 4 vCPUs (AMD EPYC)."]}}